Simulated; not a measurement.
{"formula": "Ba3MgPt2O9", "space_group": "P6_3/mmc", "property": "shifts of the vibrations at Γ with pressure", "method": {"name": "harmonic modes at Γ, from force constants by displacements in r²SCAN, in cells with 2% less and more volume, with the shape and atoms relaxed, in the same magnetic order", "program": "The DFT code, with our own scripts for the modes and their slopes", "known_error": "In our only test on a metal, Sb, the slope was nearly twice the measured one, while in 14 insulators without moments, half of 62 measured slopes, all under 10 cm⁻¹ per GPa, were met within 0.4."}, "notes": ["A Grüneisen parameter is −d ln ν/d ln V, and a slope is that times the frequency over the bulk modulus, both at zero pressure and 0 K.", "Under 50 cm⁻¹ neither a Grüneisen parameter nor a slope counts as a value, since a small error in the forces can change them much.", "In our tests, two codes' Grüneisen parameters differed by up to 0.15 for lines above 170 cm⁻¹, and mostly by up to 0.4 for those from 90 to 150, and none under 90 was compared. For a line near 90 cm⁻¹ that pressure softens fast, they were −5.9 and −4.4.", "In our tests on 20 non-magnetic metals in r²SCAN, 1.5 times the k-points along each axis changed the highest line's Grüneisen parameter by 3% or less in 18, and by 10 and 14% in the other two.", "The k-points can move a metal's low modes far: in our tests a denser mesh raised one by half in one metal, and made a large imaginary one real in another.", "The values leave out spin–orbit coupling.", "The remaining notes are on the crystal's structure and ground state.", "Without a U, r²SCAN can turn an insulating oxide or halide with moments into a metal.", "r²SCAN can give a metal moments that are too large, or that the real one lacks, and can choose the wrong order."], "caution": "Some of these results are doubtful; see the notes after them.", "structure": {"cell": {"a": 5.774, "c": 14.391}, "sites": [["Ba", "2b", 0, 0, 0.25], ["Ba", "4f", "1/3", "2/3", 0.085], ["Mg", "2a", 0, 0, 0], ["Pt", "4f", "1/3", "2/3", 0.6549], ["O", "6h", 0.516, 0.032, 0.25], ["O", "12k", 0.1699, 0.3398, 0.5809]], "relaxed_in": "r²SCAN", "starting_structure": "a guess, made by putting other elements into another crystal's structure, and relaxing or resizing it with learned potentials"}, "values": {"highest_mode_slope_cm-1_per_GPa": 8.0, "highest_mode_gruneisen_parameter": 1.27, "least_gruneisen_parameter_of_modes_from_50_cm-1": 0.2, "modes": [{"frequency_cm-1": 48, "symmetry": "E2u", "allowed_in": "neither Raman nor infrared", "gruneisen_parameter": null, "slope_cm-1_per_GPa": null, "kinetic_energy_and_motion": "Ba 48%, Pt 27%, O 22%"}, {"frequency_cm-1": 51, "symmetry": "E2g", "allowed_in": "Raman", "gruneisen_parameter": 2.5, "slope_cm-1_per_GPa": 1.1, "kinetic_energy_and_motion": "Ba 46%, Pt 42%"}, {"frequency_cm-1": 69, "symmetry": "E1g", "allowed_in": "Raman", "gruneisen_parameter": 2.8, "slope_cm-1_per_GPa": 1.7, "kinetic_energy_and_motion": "O 40%, Pt 39%, Ba 21%"}, {"frequency_cm-1": 74, "symmetry": "B1g", "allowed_in": "neither Raman nor infrared", "gruneisen_parameter": 3.5, "slope_cm-1_per_GPa": 2.2, "kinetic_energy_and_motion": "Ba 91%"}, {"frequency_cm-1": 81, "symmetry": "B2u", "allowed_in": "neither Raman nor infrared", "gruneisen_parameter": 2.6, "slope_cm-1_per_GPa": 1.9, "kinetic_energy_and_motion": "Ba 97%"}, {"frequency_cm-1": 85, "symmetry": "A2u", "allowed_in": "infrared", "gruneisen_parameter": 3.0, "slope_cm-1_per_GPa": 2.3, "kinetic_energy_and_motion": "Ba 90%"}, {"frequency_cm-1": 94, "symmetry": "A2u", "allowed_in": "infrared", "gruneisen_parameter": 2.7, "slope_cm-1_per_GPa": 2.2, "kinetic_energy_and_motion": "Ba 66%, Pt 24%"}, {"frequency_cm-1": 95, "symmetry": "B1g", "allowed_in": "neither Raman nor infrared", "gruneisen_parameter": 2.1, "slope_cm-1_per_GPa": 1.8, "kinetic_energy_and_motion": "Ba 84%"}, {"frequency_cm-1": 96, "symmetry": "A1g", "allowed_in": "Raman", "gruneisen_parameter": 2.2, "slope_cm-1_per_GPa": 1.9, "kinetic_energy_and_motion": "Ba 99%"}, {"frequency_cm-1": 102, "symmetry": "E1u", "allowed_in": "infrared", "gruneisen_parameter": 2.2, "slope_cm-1_per_GPa": 2.0, "kinetic_energy_and_motion": "Ba 98%"}, {"frequency_cm-1": 111, "symmetry": "E2g", "allowed_in": "Raman", "gruneisen_parameter": 2.2, "slope_cm-1_per_GPa": 2.1, "kinetic_energy_and_motion": "Ba 94%"}, {"frequency_cm-1": 113, "symmetry": "A2g", "allowed_in": "neither Raman nor infrared", "gruneisen_parameter": 3.4, "slope_cm-1_per_GPa": 3.4, "kinetic_energy_and_motion": "O 100%"}, {"frequency_cm-1": 114, "symmetry": "B1g", "allowed_in": "neither Raman nor infrared", "gruneisen_parameter": 1.5, "slope_cm-1_per_GPa": 1.5, "kinetic_energy_and_motion": "Pt 61%, Ba 24%"}, {"frequency_cm-1": 115, "symmetry": "E1g", "allowed_in": "Raman", "gruneisen_parameter": 2.6, "slope_cm-1_per_GPa": 2.6, "kinetic_energy_and_motion": "Ba 79%"}, {"frequency_cm-1": 116, "symmetry": "E1u", "allowed_in": "infrared", "gruneisen_parameter": 2.7, "slope_cm-1_per_GPa": 2.8, "kinetic_energy_and_motion": "Ba 57%, Pt 33%"}, {"frequency_cm-1": 118, "symmetry": "E2u", "allowed_in": "neither Raman nor infrared", "gruneisen_parameter": 2.6, "slope_cm-1_per_GPa": 2.7, "kinetic_energy_and_motion": "Ba 51%, Pt 30%, O 18%"}, {"frequency_cm-1": 120, "symmetry": "E2g", "allowed_in": "Raman", "gruneisen_parameter": 2.8, "slope_cm-1_per_GPa": 3.0, "kinetic_energy_and_motion": "Ba 59%, Pt 30%"}, {"frequency_cm-1": 158, "symmetry": "B1u", "allowed_in": "neither Raman nor infrared", "gruneisen_parameter": 2.5, "slope_cm-1_per_GPa": 3.4, "kinetic_energy_and_motion": "O 100%"}, {"frequency_cm-1": 171, "symmetry": "E2g", "allowed_in": "Raman", "gruneisen_parameter": 1.04, "slope_cm-1_per_GPa": 1.6, "kinetic_energy_and_motion": "O 94%"}, {"frequency_cm-1": 177, "symmetry": "B2g", "allowed_in": "neither Raman nor infrared", "gruneisen_parameter": 1.55, "slope_cm-1_per_GPa": 2.4, "kinetic_energy_and_motion": "O 100%"}, {"frequency_cm-1": 187, "symmetry": "B2u", "allowed_in": "neither Raman nor infrared", "gruneisen_parameter": 0.2, "slope_cm-1_per_GPa": 0.3, "kinetic_energy_and_motion": "Pt 62%, O 26%"}, {"frequency_cm-1": 208, "symmetry": "E1u", "allowed_in": "infrared", "gruneisen_parameter": 1.25, "slope_cm-1_per_GPa": 2.3, "kinetic_energy_and_motion": "O 96%"}, {"frequency_cm-1": 215, "symmetry": "A1u", "allowed_in": "neither Raman nor infrared", "gruneisen_parameter": 1.48, "slope_cm-1_per_GPa": 2.8, "kinetic_energy_and_motion": "O 100%"}, {"frequency_cm-1": 217, "symmetry": "A1g", "allowed_in": "Raman", "gruneisen_parameter": 0.3, "slope_cm-1_per_GPa": 0.6, "kinetic_energy_and_motion": "Pt 81%, O 18%"}, {"frequency_cm-1": 229, "symmetry": "E2u", "allowed_in": "neither Raman nor infrared", "gruneisen_parameter": 1.32, "slope_cm-1_per_GPa": 2.7, "kinetic_energy_and_motion": "O 99%"}, {"frequency_cm-1": 234, "symmetry": "E1u", "allowed_in": "infrared", "gruneisen_parameter": 0.92, "slope_cm-1_per_GPa": 1.9, "kinetic_energy_and_motion": "O 97%"}, {"frequency_cm-1": 240, "symmetry": "E1g", "allowed_in": "Raman", "gruneisen_parameter": 0.49, "slope_cm-1_per_GPa": 1.0, "kinetic_energy_and_motion": "O 60%, Pt 40%"}, {"frequency_cm-1": 264, "symmetry": "E2u", "allowed_in": "neither Raman nor infrared", "gruneisen_parameter": 0.75, "slope_cm-1_per_GPa": 1.8, "kinetic_energy_and_motion": "O 68%, Pt 26%"}, {"frequency_cm-1": 286, "symmetry": "A2g", "allowed_in": "neither Raman nor infrared", "gruneisen_parameter": 1.39, "slope_cm-1_per_GPa": 3.5, "kinetic_energy_and_motion": "O 100%"}, {"frequency_cm-1": 292, "symmetry": "A2u", "allowed_in": "infrared", "gruneisen_parameter": 0.92, "slope_cm-1_per_GPa": 2.4, "kinetic_energy_and_motion": "O 71%, Mg 23%"}, {"frequency_cm-1": 293, "symmetry": "B1u", "allowed_in": "neither Raman nor infrared", "gruneisen_parameter": 1.35, "slope_cm-1_per_GPa": 3.5, "kinetic_energy_and_motion": "O 100%"}, {"frequency_cm-1": 299, "symmetry": "E2g", "allowed_in": "Raman", "gruneisen_parameter": 0.93, "slope_cm-1_per_GPa": 2.5, "kinetic_energy_and_motion": "O 100%"}, {"frequency_cm-1": 302, "symmetry": "A2u", "allowed_in": "infrared", "gruneisen_parameter": 2.15, "slope_cm-1_per_GPa": 5.7, "kinetic_energy_and_motion": "Mg 72%, O 20%; stretches Mg–O"}, {"frequency_cm-1": 304, "symmetry": "E1u", "allowed_in": "infrared", "gruneisen_parameter": 2.25, "slope_cm-1_per_GPa": 6.0, "kinetic_energy_and_motion": "Mg 92%; stretches Mg–O"}, {"frequency_cm-1": 306, "symmetry": "B2u", "allowed_in": "neither Raman nor infrared", "gruneisen_parameter": 1.95, "slope_cm-1_per_GPa": 5.2, "kinetic_energy_and_motion": "Mg 72%, O 28%; stretches Mg–O"}, {"frequency_cm-1": 307, "symmetry": "E1g", "allowed_in": "Raman", "gruneisen_parameter": 0.97, "slope_cm-1_per_GPa": 2.6, "kinetic_energy_and_motion": "O 97%"}, {"frequency_cm-1": 308, "symmetry": "E2u", "allowed_in": "neither Raman nor infrared", "gruneisen_parameter": 2.36, "slope_cm-1_per_GPa": 6.4, "kinetic_energy_and_motion": "Mg 89%; stretches Mg–O"}, {"frequency_cm-1": 316, "symmetry": "B2u", "allowed_in": "neither Raman nor infrared", "gruneisen_parameter": 0.75, "slope_cm-1_per_GPa": 2.1, "kinetic_energy_and_motion": "O 54%, Pt 27%, Mg 18%"}, {"frequency_cm-1": 330, "symmetry": "B1g", "allowed_in": "neither Raman nor infrared", "gruneisen_parameter": 0.61, "slope_cm-1_per_GPa": 1.8, "kinetic_energy_and_motion": "O 97%"}, {"frequency_cm-1": 350, "symmetry": "A1g", "allowed_in": "Raman", "gruneisen_parameter": 0.54, "slope_cm-1_per_GPa": 1.7, "kinetic_energy_and_motion": "O 89%"}, {"frequency_cm-1": 364, "symmetry": "E1u", "allowed_in": "infrared", "gruneisen_parameter": 0.45, "slope_cm-1_per_GPa": 1.4, "kinetic_energy_and_motion": "O 89%"}, {"frequency_cm-1": 366, "symmetry": "E2g", "allowed_in": "Raman", "gruneisen_parameter": 0.46, "slope_cm-1_per_GPa": 1.5, "kinetic_energy_and_motion": "O 93%"}, {"frequency_cm-1": 442, "symmetry": "E2u", "allowed_in": "neither Raman nor infrared", "gruneisen_parameter": 0.81, "slope_cm-1_per_GPa": 3.2, "kinetic_energy_and_motion": "O 96%; stretches Pt–O"}, {"frequency_cm-1": 445, "symmetry": "E1g", "allowed_in": "Raman", "gruneisen_parameter": 0.82, "slope_cm-1_per_GPa": 3.2, "kinetic_energy_and_motion": "O 95%; stretches Pt–O"}, {"frequency_cm-1": 474, "symmetry": "A2u", "allowed_in": "infrared", "gruneisen_parameter": 0.76, "slope_cm-1_per_GPa": 3.2, "kinetic_energy_and_motion": "O 87%; stretches Pt–O"}, {"frequency_cm-1": 479, "symmetry": "B1g", "allowed_in": "neither Raman nor infrared", "gruneisen_parameter": 0.78, "slope_cm-1_per_GPa": 3.3, "kinetic_energy_and_motion": "O 88%; stretches Pt–O"}, {"frequency_cm-1": 523, "symmetry": "E1u", "allowed_in": "infrared", "gruneisen_parameter": 0.62, "slope_cm-1_per_GPa": 2.9, "kinetic_energy_and_motion": "O 93%; stretches Pt–O"}, {"frequency_cm-1": 524, "symmetry": "E2g", "allowed_in": "Raman", "gruneisen_parameter": 0.64, "slope_cm-1_per_GPa": 3.0, "kinetic_energy_and_motion": "O 93%; stretches Pt–O"}, {"frequency_cm-1": 581, "symmetry": "B2u", "allowed_in": "neither Raman nor infrared", "gruneisen_parameter": 0.46, "slope_cm-1_per_GPa": 2.3, "kinetic_energy_and_motion": "O 94%; stretches Pt–O"}, {"frequency_cm-1": 582, "symmetry": "A1g", "allowed_in": "Raman", "gruneisen_parameter": 0.43, "slope_cm-1_per_GPa": 2.2, "kinetic_energy_and_motion": "O 96%; stretches Pt–O"}, {"frequency_cm-1": 608, "symmetry": "E1g", "allowed_in": "Raman", "gruneisen_parameter": 1.74, "slope_cm-1_per_GPa": 9.3, "kinetic_energy_and_motion": "O 96%; stretches Pt–O"}, {"frequency_cm-1": 609, "symmetry": "E2g", "allowed_in": "Raman", "gruneisen_parameter": 1.71, "slope_cm-1_per_GPa": 9.2, "kinetic_energy_and_motion": "O 94%; stretches Pt–O"}, {"frequency_cm-1": 629, "symmetry": "A2u", "allowed_in": "infrared", "gruneisen_parameter": 1.62, "slope_cm-1_per_GPa": 9.0, "kinetic_energy_and_motion": "O 96%; stretches Pt–O and Mg–O"}, {"frequency_cm-1": 630, "symmetry": "E2u", "allowed_in": "neither Raman nor infrared", "gruneisen_parameter": 1.71, "slope_cm-1_per_GPa": 9.5, "kinetic_energy_and_motion": "O 95%; stretches Pt–O and Mg–O"}, {"frequency_cm-1": 636, "symmetry": "B2u", "allowed_in": "neither Raman nor infrared", "gruneisen_parameter": 1.55, "slope_cm-1_per_GPa": 8.7, "kinetic_energy_and_motion": "O 97%; stretches Pt–O and Mg–O"}, {"frequency_cm-1": 638, "symmetry": "E1u", "allowed_in": "infrared", "gruneisen_parameter": 1.59, "slope_cm-1_per_GPa": 8.9, "kinetic_energy_and_motion": "O 94%; stretches Pt–O and Mg–O"}, {"frequency_cm-1": 721, "symmetry": "A1g", "allowed_in": "Raman", "gruneisen_parameter": 1.28, "slope_cm-1_per_GPa": 8.1, "kinetic_energy_and_motion": "O 96%; stretches Pt–O"}, {"frequency_cm-1": 721, "symmetry": "B1g", "allowed_in": "neither Raman nor infrared", "gruneisen_parameter": 1.27, "slope_cm-1_per_GPa": 8.0, "kinetic_energy_and_motion": "O 96%; stretches Pt–O"}], "bulk_modulus_GPa": 114, "percent_change_of_axes_for_1_percent_of_volume": {"a": 0.34, "c": 0.32}}, "ground_state": {"method": "r²SCAN", "program": "dft", "energy_above_hull_meV_per_atom": 0, "magnetic_order": "ferromagnetic"}, "notes_on_the_results": {"notes": ["If it's really a metal, free electrons largely hide the infrared lines.", "A separate calculation of its harmonic spectrum, by frozen waves, found no imaginary mode at its own wavevectors.", "The remaining notes are on the crystal's structure and ground state.", "The Pt ions lie on a symmetry axis and, by a rough count from the net moment, may have their d level partly filled. Uniform strains that split it led to no clearly lower state, but no run started from a Jahn–Teller distortion that alternates from ion to ion. So r²SCAN could have missed a gap that needs such a distortion, or an order of the orbitals or charges.", "The ground state's Fermi level lies about 0.4 eV below a gap of about 1.9 eV, with 4 holes between them for every 30 atoms.", "The moments vanish in a run with spin–orbit coupling, so the magnetic order that is given may exist only without it."]}, "run_times": {"this_property": ["r²SCAN relaxation in a fixed cell, 5 runs (30 atoms, 324 k-points, spin-polarised): from 47 s (3 steps) to 67 s (5 steps) on 16 vCPUs (AMD EPYC), summing to 5.1 min.", "r²SCAN finite-difference Γ-point phonons with their ground state, 3 runs (30 atoms, 324 k-points, spin-polarised): 85 min to 1.9 h each on 16 vCPUs (Intel Xeon), summing to 5.0 h.", "Together these used 81 vCPU-hours."]}}